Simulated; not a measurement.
{"formula": "CaIr2Ge2", "space_group": "P4/nmm", "property": "electric field gradients and quadrupole couplings", "method": {"name": "r²SCAN", "program": "dft", "known_error": "These runs use's own PAW data, which differ from the ground state's."}, "notes": ["The gradients are for atoms at rest. Vzz is the tensor's principal value of largest size. A coupling is the size of eQVzz/h, for the isotope's tabulated quadrupole moment Q (Stone, IAEA, INDC(NDS)-0833, 2021). A site's number counts its element's sites in the structure's order.", "Spin–orbit coupling is left out, which can move the gradients at and beside Ir. In our tests it moved some heavy elements' by next to nothing, and Bi's in Bi₂Se₃ by over half."], "caution": "Some of these results are doubtful; see the notes after them.", "structure": {"origin_choice": 2, "cell": {"a": 4.202, "c": 10.18}, "sites": [["Ca", "2c", 0.25, 0.25, 0.2479], ["Ir", "2a", 0.75, 0.25, 0], ["Ir", "2c", 0.25, 0.25, 0.6289], ["Ge", "2b", 0.75, 0.25, 0.5], ["Ge", "2c", 0.25, 0.25, 0.871]], "relaxed_in": "r²SCAN", "starting_structure": "a calculated one from the Alexandria database"}, "values": {"sites": {"Ca": {"Vzz_1e21_V_per_m2": 0.8, "asymmetry": 0.0, "isotope": "43Ca", "quadrupole_coupling_size_MHz": 0.79, "highest_NQR_line_MHz": 0.169}, "Ir1": {"Vzz_1e21_V_per_m2": 14.8, "asymmetry": 0.0, "Vzz_axis": "along c", "isotope": "191Ir", "quadrupole_coupling_size_MHz": 293, "highest_NQR_line_MHz": 146}, "Ir2": {"Vzz_1e21_V_per_m2": -13.6, "asymmetry": 0.0, "Vzz_axis": "along c (towards a neighbouring Ge)", "isotope": "191Ir", "quadrupole_coupling_size_MHz": 268, "highest_NQR_line_MHz": 134}, "Ge1": {"Vzz_1e21_V_per_m2": -5.53, "asymmetry": 0.0, "isotope": "73Ge", "quadrupole_coupling_size_MHz": 26.2, "highest_NQR_line_MHz": 4.37}, "Ge2": {"Vzz_1e21_V_per_m2": -5.27, "asymmetry": 0.0, "isotope": "73Ge", "quadrupole_coupling_size_MHz": 25.0, "highest_NQR_line_MHz": 4.16}}}, "ground_state": {"method": "r²SCAN", "program": "dft", "energy_above_hull_meV_per_atom": 41, "magnetic_order": "none"}, "notes_on_the_results": {"notes": ["By Löwdin's projections in the DFT code, Ir1's d orbitals hold 8.13 electrons, and dxy + dx²−y² − (dxz + dyz)/2 − dz² is −0.25, with z along the axis of Vzz; Ir2's d orbitals hold 8.18 electrons, and dxy + dx²−y² − (dxz + dyz)/2 − dz² is +0.02, with z along the axis of Vzz. These counts move charge from anions to cations, so they compare only between sites with like neighbours, and to about 0.03 electron. A positive imbalance makes Vzz more positive, but uneven p orbitals, which aren't counted, often outweigh it.", "The gradient at Ir1 and Ir2 is less sure than the known error says.", "At Ca, Ge1 and Ge2, a coarser mesh of k-points may change the gradient by up to a quarter, or by 0.04 × 10²¹ V/m² where it is small.", "The remaining notes are on the crystal's structure and ground state.", "The crystal lies 41 meV per atom above another structure of this formula, one from the Materials Project in space group I4/mmm."]}, "run_times": {"this_property": ["r²SCAN single point with electric field gradients (10 atoms, 2,250 k-points): 2.5 min on 4 vCPUs (Intel Xeon).", "r²SCAN single point with electric field gradients on a coarser k-mesh as a check (10 atoms, 1,024 k-points): 32 s on 4 vCPUs (Intel Xeon).", "r²SCAN single point (10 atoms, 486 k-points): 42 s on 4 vCPUs (Intel Xeon).", "Together these used 15 vCPU-minutes."]}}